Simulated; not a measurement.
{"formula": "BaNi3As2", "space_group": "C2/m", "property": "orbital make-up of the electronic states", "method": {"name": "r²SCAN, with Löwdin's projections of the states", "program": "our DFT code", "known_error": "In our tests on 61 crystals, our DFT code and VASP agreed within 0.05 eV on a centre and 1 point on a share nine times in ten, but another choice of orbitals often changes a share by 10 to 60% of itself, and typically moves a centre by 0.1 eV, or by 0.3 for an early metal's d and 0.7 for a metal's p."}, "notes": ["Our DFT code projects the states on free atoms' orbitals, made orthogonal by Löwdin's method, and our own script averages over energy, so counts and shares are approximate.", "A shell's centre is the mean energy of the middle 80% of its filled states, over all its element's atoms, and its marks are the means around their 10% and 90% points. Its count includes its share of the bonds, so a formally empty shell has one too.", "Energies are from the Fermi level, and states are counted down to −12 eV, or −17 for Ba 5p, As 4s and As 4p. A shell may have gaps between its marks, so its centre is a mean and needn't be a level. Weight in a distant band can pull a mark far out, and the centre too.", "Densities of states are of both spins, and are converged to about 5%, except beside narrow peaks and in dips. Those at the Fermi level are averaged over about 0.1 eV, so beside a steep edge they take in its tail.", "The rest of the states lies in shells that aren't named, such as most elements' outer s, or in no orbital, as between the atoms. Most metals' empty p shells aren't projected on, so their neighbours' counts and shares take in part of that weight.", "The empty d shell of Ba is projected on for the shares, and not for the counts.", "The d shell of Ba is wide enough to take in part of the neighbours' states, so its weight at the Fermi level can be too high.", "These states are calculated without spin–orbit coupling, which would split Ba 5p."], "values": {"filled_shells": {"Ba 5p": {"electrons_per_atom": 6.0, "centre_eV": -13.88, "lower_mark_eV": -14.4, "upper_mark_eV": -12.7}, "Ni 3d": {"electrons_per_atom": 8.9, "centre_eV": -1.95, "lower_mark_eV": -3.9, "upper_mark_eV": -0.7}, "As 4s": {"electrons_per_atom": 1.7, "centre_eV": -11.73, "lower_mark_eV": -13.2, "upper_mark_eV": -7.8}, "As 4p": {"electrons_per_atom": 4.1, "centre_eV": -3.98, "lower_mark_eV": -5.9, "upper_mark_eV": -1.1}}, "states_at_the_fermi_level_per_eV_per_atom": 0.79, "mean_states_per_eV_per_atom_in_ranges_from_the_fermi_level": {"−1.5 to 0 eV": 1.3, "−0.3 to 0 eV": 0.79, "0 to 0.3 eV": 0.69, "0 to 1.5 eV": 0.45}, "shares_at_the_fermi_level_percent": {"Ni 3d": 61, "As 4p": 21, "Ba 5d": 10, "As 4s": 1, "the rest": 6}, "states_at_the_fermi_level_per_eV_per_atom_of_its_element": {"Ba 5d": 0.49, "Ni 3d": 0.97, "As 4s": 0.034, "As 4p": 0.5}}, "structure": {"cell": {"a": 15.201, "b": 3.904, "c": 7.89, "beta": 112.95}, "sites": [["Ba", "4i", 0.1425, 0, 0.0573], ["Ni", "4i", 0.0459, 0, 0.4042], ["Ni", "4i", 0.3111, 0, 0.5443], ["Ni", "4i", 0.4132, 0, 0.3677], ["As", "4i", 0.1889, 0, 0.6574], ["As", "4i", 0.4715, 0, 0.7561]], "relaxed_in": "r²SCAN", "starting_structure": "a calculated one from the Alexandria database"}, "ground_state": {"method": "r²SCAN", "program": "our DFT code", "energy_above_hull_meV_per_atom": 53, "magnetic_order": "none"}, "notes_on_the_results": {"notes": ["Within 1.5 eV of the Fermi level the density of states, per eV and atom and averaged over about 0.1 eV, is highest (2.41) at −1.35 eV. It stays above half of that from −2.63 to −0.83 eV, which reaches beyond those 1.5 eV. Within 1.5 eV of the Fermi level it is lowest (0.21) at +1.30 eV."]}, "run_times": {"this_property": ["Our DFT code, r²SCAN single point with density of states, 2 runs (12 atoms, 500 k-points, 2,916-point k-mesh for the density of states): 1.8 min each on 16 vCPUs (AMD EPYC).", "Of these, the runs added for the analysis of the shells (methods run: r²SCAN) used 29 vCPU-minutes.", "Of these, the runs added for the analysis of the Fermi level (methods run: r²SCAN) used 29 vCPU-minutes.", "A calculation may also rest on runs that weren't added for it."]}}